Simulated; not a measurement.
{"formula": "CuBS2", "space_group": "I-42d", "property": "Raman spectrum", "method": {"name": "harmonic modes at Γ, from force constants, Born charges and Raman tensors by perturbation theory in r²SCAN, with Placzek's formula for a powder's areas at 532 nm and 300 K, off resonance", "program": "The DFT code, with our own scripts for the modes, their symmetries and their areas", "known_error": "In our tests on 40 insulators, half of 110 measured Raman lines were met within 1.4%, and nine in ten within 7%; the line of largest area was the one that is measured strongest in 8 of 10 crystals (whose spectra we took from memory), and no efficiency was set against a measured one."}, "notes": ["Strongest means of largest area. Widths aren't calculated, and a narrow line may stand taller.", "Stability away from Γ wasn't calculated.", "The remaining notes are on the crystal's structure and ground state.", "r²SCAN puts Cu's and Ag's filled d levels too high, so such a compound's gap is typically 0.6 to 1.1 eV too narrow, and can close."], "caution": "Some of these results are doubtful; see the notes after them.", "values": {"lines_allowed_by_symmetry": 13, "strongest_line_cm-1": 351, "strongest_line_percent_of_area": 30, "strongest_line_efficiency_1e-9_per_cm_per_sr": 610, "total_efficiency_1e-9_per_cm_per_sr": 2000, "lines": [{"frequency_cm-1": 104, "symmetry": "E", "area_percent_of_strongest": "<1", "kinetic_energy_and_motion": "Cu 83%, S 17%"}, {"frequency_cm-1": 128, "symmetry": "B1", "area_percent_of_strongest": 18, "kinetic_energy_and_motion": "Cu 97%"}, {"frequency_cm-1": 173, "symmetry": "B2", "area_percent_of_strongest": 24, "kinetic_energy_and_motion": "Cu 50%, S 36%"}, {"frequency_cm-1": 204, "symmetry": "E", "area_percent_of_strongest": 31, "kinetic_energy_and_motion": "Cu 53%, S 39%"}, {"frequency_cm-1": 351, "symmetry": "E", "area_percent_of_strongest": 100, "kinetic_energy_and_motion": "S 85%"}, {"frequency_cm-1": 374, "symmetry": "A1", "area_percent_of_strongest": 22, "kinetic_energy_and_motion": "S 100%"}, {"frequency_cm-1": 393, "symmetry": "B1", "area_percent_of_strongest": 38, "kinetic_energy_and_motion": "S 92%"}, {"frequency_cm-1": 574, "symmetry": "E", "area_percent_of_strongest": 40, "kinetic_energy_and_motion": "B 84%, S 16%; stretches B–S"}, {"frequency_cm-1": 626, "symmetry": "B1", "area_percent_of_strongest": 30, "kinetic_energy_and_motion": "B 95%; stretches B–S"}, {"frequency_cm-1": 654, "symmetry": "E", "area_percent_of_strongest": "<1", "kinetic_energy_and_motion": "B 85%; stretches B–S"}], "other_lines_cm-1": [312, 362, 555], "optical_modes_by_where_symmetry_allows_them": {"Raman": "A1 + 3B1", "Raman and infrared": "3B2 + 6E", "neither Raman nor infrared": "2A2"}, "mean_electronic_permittivity": 7.79}, "structure": {"cell": {"a": 4.988, "c": 9.041}, "sites": [["Cu", "4a", 0, 0, 0], ["B", "4b", 0, 0, 0.5], ["S", "8d", 0.303, 0.25, 0.125]], "relaxed_in": "r²SCAN", "starting_structure": "a calculated one from the Materials Project"}, "ground_state": {"method": "r²SCAN", "program": "dft", "energy_above_hull_meV_per_atom": 0, "magnetic_order": "none"}, "notes_on_the_results": {"notes": ["Of the 13 lines, 10 are described in full. What is described has about 92% of the area, and takes in the 8 strongest.", "With a least direct gap of only 1.95 eV in r²SCAN, the Raman strengths are rough, and in our test a gap of 1.2 eV gave ZnO the wrong strongest line. They grow fast as a gap narrows, so any error in the gap shows in them, and a laser of 2.33 eV that is near the real gap, or above it, gives other strengths, by resonance.", "Polar modes are given at their transverse frequencies, with only the Raman area that is scattered near those. Their longitudinal and oblique waves scatter at other frequencies, up to 683 cm⁻¹, and are left out of the lines, the total and the shares."]}, "run_times": {"this_property": ["r²SCAN DFPT Γ-point phonons, permittivity and Born charges with their ground state (8 atoms, 128 k-points, 128-point k-mesh for the field's response in a reduced basis): 2.1 min on 16 vCPUs (AMD EPYC).", "r²SCAN DFPT Raman tensors and χ⁽²⁾ with their ground state (8 atoms, 5×5×5 k-mesh, 8×8×8 k-mesh for the field's response in a reduced basis): 8.1 min on 16 vCPUs (AMD EPYC).", "Together these used 2.7 vCPU-hours."]}}